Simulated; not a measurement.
{"material": "amorphous SiO₂/largely crystalline HfO₂ with an oxide layer of 75% Rb and 25% Y", "family": "dipole layers between amorphous silica and largely crystalline hafnia", "design": {"dopant": "Rb", "codopant": "Y", "share": 25}, "added_cations_1e14_per_cm2": {"Rb": 5.44, "Y": 1.81}, "method": "Learned potentials made this structure. NEP89 quenched the two films, and PET-MAD relaxed them, and then, with every mass set to 25 u, melted the middle of the stack at 5000 K, held it at 3200 K for 4.5 ps, cooled it to 1400 K in 9 ps and then to 100 K, and relaxed it. r²SCAN at 500 eV (PAW, Γ point, dipole correction) then relaxed it for up to 12 steps, towards 0.12 eV/Å. Atoms tagged 0 stayed where the potentials put them, and those tagged 2 moved as one body. The undoped stacks' and crystalline oxides' values were calculated beforehand in the DFT code, with the same PAW files. A threshold shift is the vacuum step of a blank, which is the same stack with a layer of HfO₂, less this stack's.", "check_against_measurements": "This method missed its check: for six elements, differences between mean shifts were 0.32 V off, where 0.25 was allowed and predicting no change gives 0.44. That supports a large change's direction, and not its size. The other quantities are unchecked. No measured shift was compared for Rb. Measured with Y alone, in other stacks: −0.14 V for 0.1 nm of its oxide, and −0.22 V for 0.7 nm (Zheng et al., IEEE Transactions on Electron Devices, 2022).", "limits": "There is no silicon channel, gate metal or fixed charge, and the layer was put at the interface by hand. The potentials have no explicit long-range electrostatics. PET-MAD's energies favour large dipoles more than r²SCAN's do, so it probably exaggerates differences between layers. The slab's free faces can set its gap. The melt's height is fixed by an assumed volume for each oxide, which the added thickness mostly repeats.", "note": "This is one small glass. Its step scatters from glass to glass by 0.6 to 1.2 V, depending on the layer, so only the mean of many is a prediction. A state's shares are as the DFT code divides it among the atoms, and another division would give other shares.", "zero_of_the_shifts": "The blank only adds HfO₂ to HfO₂, which should shift nothing, yet its vacuum step lies 0.26 ± 0.05 V from that of the stack with no layer, for an unknown cause. So the zero of these shifts is unsure by about that much, and those from the blank were mostly more negative than the measured ones.", "threshold_shift_of_all_cells_V": {"mean": -1.668, "standard_error": 0.107, "cells": 122, "mean_from_the_stack_with_no_layer": -1.406}, "r2SCAN": {"vacuum_step_hafnia_less_silica_eV": 3.452, "slab_gap_eV": 1.154, "highest_filled_state_shares": {"Si": 0.0, "O": 0.95, "Hf": 0.05, "Rb": 0.0, "Y": 0.0}, "lowest_empty_state_shares": {"Si": 0.26, "O": 0.69, "Hf": 0.0, "Rb": 0.04, "Y": 0.0}, "threshold_shift_V": -4.961, "largest_force_left_eV_per_angstrom": 0.848, "dopants": {"Rb": {"effective_coordination_number": 5.18, "oxygen_bond_angstrom": 2.885, "share_of_its_oxygens_on_Si": 0.72, "share_of_its_oxygens_on_Hf": 0.34}, "Y": {"effective_coordination_number": 5.28, "oxygen_bond_angstrom": 2.262, "share_of_its_oxygens_on_Si": 0.42, "share_of_its_oxygens_on_Hf": 0.67}}, "Si_O_Si_bridges": 42, "oxygens_on_one_Si": 11, "O_O_bonds": 0}, "structure_from_the_learned_potentials": {"cell_angstrom": [10.5, 10.5, 30.0], "elements": "Si O O O O O O Si O Si O O Si O Si Si O O O O O O O Si O Si Si Si O Si O O Si O Si O O O Si Si O O O O O O Si Si O O O O O O Si Si O O O O O Si Si O O O O Si O Si O Si O Hf Hf O Hf Hf Hf O O Hf Hf O O Hf Hf O Hf O O O O O O O Hf O Hf Hf O O O Hf O O O O O O Hf O O Hf O O O Hf O O O Hf O O O Hf O Hf O O O O O O O Hf Hf O Hf Hf O O O O O O Rb Rb Y O Rb Rb O O Rb Y Rb O", "tags": "00010101010100010110011010101001110000010110100111100011001011001011111012222121222122121121212221111221221122111111122222211221112121211221211111111111111111", "positions_angstrom": [[4.192, 7.309, 6.611], [10.113, 2.678, 7.287], [5.676, 0.878, 5.489], [5.146, 6.261, 10.669], [7.445, 2.252, 6.994], [3.708, 7.771, 17.307], [2.158, 2.069, 6.765], [2.932, 0.921, 10.71], [2.629, 6.923, 6.383], [10.33, 3.033, 13.051], [1.363, 6.406, 8.711], [2.316, 8.496, 15.134], [7.486, 5.762, 8.945], [6.693, 7.176, 8.832], [5.198, 10.013, 6.308], [8.311, 0.31, 10.176], [8.448, 8.192, 6.744], [7.499, 5.137, 10.408], [5.207, 8.789, 10.144], [10.499, 6.681, 6.344], [5.989, 3.708, 5.621], [2.523, 4.739, 11.246], [0.498, 9.404, 13.311], [3.377, 1.341, 7.561], [10.497, 9.323, 16.047], [1.363, 6.176, 7.084], [0.276, 0.166, 12.339], [5.959, 2.256, 6.371], [5.963, 9.203, 12.698], [1.162, 3.162, 7.447], [6.44, 9.789, 7.329], [0.223, 7.071, 14.416], [0.057, 6.449, 9.693], [9.459, 0.089, 11.314], [8.837, 1.728, 7.591], [5.156, 6.067, 6.251], [8.263, 9.516, 9.147], [6.666, 4.734, 7.991], [5.213, 7.354, 9.449], [7.771, 4.425, 13.996], [4.788, 8.552, 5.705], [3.006, 2.414, 11.238], [10.082, 7.758, 10.304], [4.737, 2.256, 7.471], [4.242, 0.234, 11.317], [1.644, 3.34, 9.002], [6.424, 5.077, 6.397], [5.624, 9.824, 11.313], [6.826, 0.384, 10.812], [5.186, 3.877, 11.393], [8.713, 3.378, 13.084], [8.926, 6.031, 8.262], [8.643, 1.626, 9.199], [3.774, 10.405, 6.977], [3.639, 3.712, 11.977], [6.18, 5.149, 11.401], [4.245, 7.67, 8.208], [7.83, 5.786, 5.896], [1.564, 0.224, 11.27], [1.404, 4.589, 6.76], [1.297, 6.691, 16.8], [0.681, 8.562, 14.826], [8.938, 6.659, 6.751], [8.978, 0.225, 6.979], [0.043, 1.418, 13.363], [2.813, 1.052, 9.058], [0.028, 5.016, 10.329], [1.268, 3.931, 10.522], [0.438, 2.973, 11.514], [2.731, 7.225, 16.181], [6.878, 5.387, 12.841], [8.029, 9.513, 7.537], [3.414, 6.085, 15.271], [9.476, 1.594, 24.085], [4.228, 9.428, 22.984], [0.729, 7.989, 24.508], [5.977, 1.592, 24.085], [0.67, 3.256, 18.96], [9.476, 6.844, 24.083], [4.287, 9.664, 20.837], [2.478, 8.311, 22.691], [7.726, 9.43, 22.987], [2.477, 6.84, 24.081], [4.265, 4.419, 20.836], [0.724, 5.548, 24.45], [0.727, 4.177, 22.982], [9.533, 5.929, 20.298], [7.722, 5.55, 24.457], [2.37, 0.534, 20.284], [9.242, 9.805, 18.785], [7.728, 2.743, 24.511], [6.037, 9.758, 18.819], [5.977, 3.063, 22.695], [6.109, 1.983, 18.796], [7.728, 7.992, 24.511], [4.226, 7.989, 24.509], [7.725, 4.18, 22.985], [2.523, 4.464, 18.852], [7.697, 8.397, 19.328], [5.963, 0.616, 20.355], [7.7, 9.683, 20.896], [2.477, 3.06, 22.69], [4.225, 2.74, 24.509], [4.365, 8.533, 19.054], [7.722, 0.301, 24.459], [9.465, 0.341, 22.5], [5.992, 4.467, 18.829], [9.35, 4.504, 18.96], [0.729, 2.739, 24.509], [2.472, 0.336, 22.498], [2.459, 5.667, 20.409], [7.746, 6.941, 20.745], [9.212, 7.218, 18.681], [4.207, 3.098, 18.92], [2.325, 1.934, 18.704], [2.526, 9.603, 18.831], [9.383, 2.031, 18.748], [0.727, 9.427, 22.983], [9.476, 8.315, 22.696], [5.972, 0.34, 22.499], [0.724, 0.298, 24.452], [4.227, 4.178, 22.982], [2.473, 5.586, 22.498], [7.741, 1.715, 20.728], [0.705, 4.437, 20.813], [5.977, 6.841, 24.084], [5.971, 5.589, 22.497], [5.934, 5.802, 20.324], [0.658, 9.73, 20.799], [0.611, 4.009, 14.034], [4.227, 0.298, 24.455], [8.734, 5.291, 14.933], [5.978, 8.314, 22.696], [4.174, 1.65, 20.418], [9.464, 5.59, 22.498], [7.706, 3.185, 19.33], [9.505, 0.591, 20.355], [9.476, 3.065, 22.696], [2.477, 1.591, 24.082], [0.179, 5.261, 15.612], [4.226, 5.547, 24.454], [6.064, 7.264, 18.867], [7.629, 4.44, 20.894], [0.678, 1.755, 20.515], [0.902, 6.895, 20.021], [4.17, 2.981, 16.907], [2.071, 1.217, 16.125], [5.947, 1.387, 13.623], [4.615, 4.321, 15.462], [0.474, 3.82, 16.903], [0.901, 9.518, 8.579], [3.286, 7.474, 12.808], [3.742, 3.607, 13.535], [6.624, 3.672, 14.79], [8.505, 0.706, 16.575], [0.517, 8.476, 18.451], [8.491, 7.795, 12.929], [4.03, 6.944, 20.275]]}, "structure_after_r2SCAN": {"cell_angstrom": [10.5, 10.5, 30.0], "elements": "Si O O O O O O Si O Si O O Si O Si Si O O O O O O O Si O Si Si Si O Si O O Si O Si O O O Si Si O O O O O O Si Si O O O O O O Si Si O O O O O Si Si O O O O Si O Si O Si O Hf Hf O Hf Hf Hf O O Hf Hf O O Hf Hf O Hf O O O O O O O Hf O Hf Hf O O O Hf O O O O O O Hf O O Hf O O O Hf O O O Hf O O O Hf O Hf O O O O O O O Hf Hf O Hf Hf O O O O O O Rb Rb Y O Rb Rb O O Rb Y Rb O", "tags": "00010101010100010110011010101001110000010110100111100011001011001011111012222121222122121121212221111221221122111111122222211221112121211221211111111111111111", "positions_angstrom": [[4.192, 7.309, 6.611], [10.113, 2.678, 7.287], [5.676, 0.878, 5.489], [5.075, 6.145, 10.544], [7.445, 2.252, 6.994], [3.502, 7.618, 16.55], [2.158, 2.069, 6.765], [2.803, 0.901, 10.703], [2.629, 6.923, 6.383], [10.116, 2.939, 12.724], [1.363, 6.406, 8.711], [1.987, 8.378, 14.674], [7.486, 5.762, 8.945], [6.693, 7.176, 8.832], [5.198, 10.013, 6.308], [8.135, 0.339, 10.129], [8.448, 8.192, 6.744], [7.46, 5.09, 10.379], [5.21, 8.693, 10.298], [10.499, 6.681, 6.344], [5.989, 3.708, 5.621], [2.444, 4.652, 11.125], [0.344, 9.309, 12.896], [3.377, 1.341, 7.561], [10.024, 9.132, 15.436], [1.363, 6.176, 7.084], [0.103, 0.143, 12.101], [5.959, 2.256, 6.371], [5.942, 9.51, 12.789], [1.162, 3.162, 7.447], [6.44, 9.789, 7.329], [0.003, 6.924, 13.814], [0.11, 6.523, 9.754], [9.192, 0.139, 11.303], [8.837, 1.728, 7.591], [5.156, 6.067, 6.251], [8.263, 9.516, 9.147], [6.666, 4.734, 7.991], [5.213, 7.354, 9.449], [7.574, 4.208, 13.851], [4.788, 8.552, 5.705], [2.843, 2.321, 11.414], [10.178, 7.902, 10.212], [4.737, 2.256, 7.471], [4.021, 0.083, 11.286], [1.644, 3.34, 9.002], [6.424, 5.077, 6.397], [5.511, 9.913, 11.361], [6.599, 0.427, 10.586], [5.074, 3.714, 10.996], [8.517, 3.174, 12.9], [8.926, 6.031, 8.262], [8.643, 1.626, 9.199], [3.774, 10.405, 6.977], [3.63, 3.684, 11.836], [6.053, 4.966, 11.248], [4.245, 7.67, 8.208], [7.83, 5.786, 5.896], [1.35, 0.238, 11.005], [1.404, 4.589, 6.76], [0.82, 6.746, 16.425], [0.378, 8.405, 14.311], [8.938, 6.659, 6.751], [8.978, 0.225, 6.979], [-0.02, 1.383, 13.144], [2.813, 1.052, 9.058], [-0.005, 5.099, 10.375], [1.142, 3.902, 10.486], [0.145, 2.825, 11.145], [2.272, 7.09, 15.717], [6.615, 5.142, 12.737], [8.029, 9.513, 7.537], [2.58, 5.696, 14.908], [8.805, 1.568, 23.283], [3.557, 9.402, 22.182], [0.058, 7.963, 23.707], [5.306, 1.567, 23.284], [0.026, 3.19, 18.268], [8.805, 6.818, 23.282], [3.616, 9.656, 20.06], [1.807, 8.285, 21.89], [7.055, 9.405, 22.186], [1.806, 6.815, 23.279], [3.63, 4.379, 20.008], [0.053, 5.522, 23.649], [0.056, 4.151, 22.181], [8.875, 5.89, 19.524], [7.051, 5.524, 23.656], [1.736, 0.458, 19.522], [8.558, 9.817, 17.962], [7.057, 2.717, 23.71], [5.369, 9.772, 18.031], [5.306, 3.037, 21.894], [5.435, 1.981, 18.033], [7.057, 7.966, 23.71], [3.555, 7.963, 23.708], [7.054, 4.154, 22.184], [1.854, 4.436, 18.085], [7.082, 8.377, 18.568], [5.334, 0.614, 19.603], [7.039, 9.696, 20.096], [1.806, 3.035, 21.889], [3.554, 2.714, 23.708], [3.758, 8.507, 18.349], [7.051, 0.275, 23.658], [8.794, 0.316, 21.699], [5.27, 4.529, 17.865], [8.746, 4.471, 18.144], [0.058, 2.713, 23.707], [1.801, 0.311, 21.697], [1.781, 5.664, 19.642], [7.114, 6.929, 19.988], [8.577, 7.19, 17.919], [3.5, 3.064, 18.274], [1.719, 1.882, 17.987], [1.964, 9.539, 17.99], [8.742, 2.003, 17.978], [0.056, 9.401, 22.182], [8.805, 8.289, 21.894], [5.301, 0.314, 21.698], [0.053, 0.272, 23.651], [3.556, 4.152, 22.181], [1.802, 5.56, 21.697], [7.094, 1.729, 19.915], [0.046, 4.404, 20.025], [5.306, 6.815, 23.283], [5.3, 5.564, 21.696], [5.299, 5.768, 19.53], [0.007, 9.687, 19.932], [0.507, 4.032, 13.427], [3.556, 0.272, 23.654], [8.603, 5.194, 14.562], [5.307, 8.288, 21.895], [3.53, 1.625, 19.705], [8.794, 5.564, 21.697], [7.071, 3.16, 18.478], [8.833, 0.567, 19.565], [8.806, 3.039, 21.894], [1.806, 1.566, 23.281], [0.089, 5.162, 15.097], [3.556, 5.521, 23.652], [5.466, 7.257, 18.146], [6.934, 4.417, 20.02], [0.031, 1.703, 19.752], [0.229, 6.882, 19.339], [3.614, 2.838, 16.216], [1.651, 1.134, 15.486], [5.221, 0.642, 15.6], [4.508, 4.461, 15.446], [0.01, 3.548, 16.173], [0.89, 9.555, 8.468], [2.892, 7.132, 12.457], [3.946, 3.969, 13.328], [6.547, 3.496, 14.821], [8.684, 1.008, 15.554], [-0.127, 8.479, 17.797], [7.838, 7.753, 13.589], [3.378, 6.898, 19.501]]}, "run_times": ["melt and quench of 2 cells with the learned potential PET-MAD, 64 runs (158 atoms): 3,027 to 5,849 s each on 4 vCPUs (AMD EPYC).", "r²SCAN relaxation, 123 runs (158 atoms): 144 to 1,060 s each on 16 vCPUs (AMD EPYC, Intel Xeon).", "HSE06 single point, 4 runs (158 atoms): 428 to 952 s each on 16 vCPUs (AMD EPYC, Intel Xeon)."]}